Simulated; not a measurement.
{"formula": "Ti2W", "space_group": "P-3m1", "property": "Bader charges", "method": {"name": "r²SCAN, with Bader's analysis of the density", "program": "our DFT code", "known_error": "In our tests on over 100 crystals, our DFT code's and VASP's mean charges of an element differed by 0.01 e in the median, and by about 0.3 e at most, in perchlorates, where our DFT code's match a calculation with all the electrons."}, "notes": ["A Bader charge is not an oxidation state: in a salt it's usually smaller, and in an alloy it also counts how the atoms share the space.", "Our own script averages the atoms' charges, and gives any maximum of the density on a bond between two like atoms of a non-metal or metalloid to those atoms.", "Electrons between the atoms, as in an electride, count as an atom's unless the density has a maximum there.", "The values leave out spin–orbit coupling."], "caution": "The crystal's structure or ground state is in some doubt; see the notes after the results.", "values": {"mean_charges_e": {"Ti": 0.95, "W": -1.9}, "mean_basin_volumes_Å3": {"Ti": 11.6, "W": 25.7}}, "structure": {"cell": {"a": 4.478, "c": 2.823}, "sites": [["Ti", "2d", "1/3", "2/3", 0.2995], ["W", "1a", 0, 0, 0]], "relaxed_in": "r²SCAN", "starting_structure": "a calculated one from the Alexandria database"}, "ground_state": {"method": "r²SCAN", "program": "our DFT code", "energy_above_hull_meV_per_atom": 46, "magnetic_order": "antiferromagnetic"}, "notes_on_the_results": {"notes": ["The remaining notes are on the crystal's structure and ground state.", "DFT often gives a metal weak moments that the real one lacks, so this one's may not be real."]}, "run_times": {"this_property": ["Our DFT code, r²SCAN single point with Bader charges (6 atoms, 2,304 k-points, spin-polarised): 26 s on 16 vCPUs (AMD EPYC)."]}}